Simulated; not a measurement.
{"formula": "LiAc2MnO6", "space_group": "Fm-3m", "property": "magnetic ground state among collinear orders", "method": {"name": "r²SCAN+U (U = 1.7 eV on Mn)", "program": "dft", "known_error": "On oxides and halides with a U in our tests, it told rightly whether a magnet has a net moment or is an antiferromagnet in 158 of 184, missed measured ordered moments by 0.3 μB on average, and gave an order to 10 of 11 that really have none."}, "notes": ["The moments are spins alone, and a site's is that within a sphere whose radius is about 0.4 of its atom's shortest bond.", "The values with spin–orbit coupling rest on a further run, with no atom moved and the spins started along c. All the others leave it out.", "The polarisation is averaged over about 0.1 eV."], "caution": "Some of these results are doubtful; see the notes after them.", "structure": {"cell": {"a": 7.811}, "sites": [["Li", "4a", 0, 0, 0], ["Mn", "4b", 0.5, 0.5, 0.5], ["Ac", "8c", 0.25, 0.25, 0.25], ["O", "24e", 0.2591, 0, 0]], "relaxed_in": "r²SCAN+U (U = 1.7 eV on Mn)", "starting_structure": "a calculated one from the Alexandria database"}, "values": {"magnetic_order": "ferromagnetic", "kind_of_order_is_decided_in_this_method": false, "net_moment_μB_per_formula_unit": 2.0, "magnetisation_T": 0.2, "site_moments_μB": {"Mn": 2.56, "O": -0.15}, "spin_polarisation_at_fermi_level_percent": 98, "whole_band_gap_of_the_insulating_spin_eV": 3.67, "with_spin_orbit": {"sizes_of_spin_moments_μB": {"Mn": 2.54, "O": 0.14}, "net_spin_moment_μB_per_formula_unit": 2.06}, "without_it_on_the_same_k_points": {"sizes_of_spin_moments_μB": {"Mn": 2.55, "O": 0.15}, "net_spin_moment_μB_per_formula_unit": 2.0}, "list_of_orders": [{"order": "spins opposed in half of the Mn–Mn pairs at 5.53 Å", "energy_meV_per_magnetic_atom": -7.5}, {"order": "spins opposed in 2/3 of the Mn–Mn pairs at 5.53 Å", "energy_meV_per_magnetic_atom": -6.0}, {"order": "spins opposed in 7/12 of the Mn–Mn pairs at 5.53 Å", "energy_meV_per_magnetic_atom": -1.8}, {"order": "parallel spins", "energy_meV_per_magnetic_atom": 0}]}, "ground_state": {"method": "r²SCAN+U", "program": "dft", "energy_above_hull_meV_per_atom": 48}, "notes_on_the_results": {"notes": ["By their coarse meshes of k-points, the list's energies can be several meV off.", "The crystal's relaxation began in space group C2/m with 10 atoms in the primitive cell, and ended within 0.03 Å of the higher symmetry of space group Fm-3m.", "The magnetic order is undecided, since the states that were compared may fill their orbitals differently. The values are for the one that ends lowest.", "This is the lowest state found from eight collinear starts. The list's distances and energies, per Mn, are from rougher runs with fewer k-points, on the structure relaxed from parallel spins. The order that is lowest in the list ends 33 meV per Mn above this one. The list leaves out the state without moments, which lies at +2079.", "The electrons with a U may settle in several states, and this is the lowest that a search found in this cell. A second search, in the final magnetic order, lowered the energy by 2 meV per atom, so the magnetic orders were ranked with other orbitals, and the ranking is in doubt.", "It is a half-metal, with its gap in the minority spin.", "The crystal comes out as a metal with its U, which suits insulators: a U favours moments, and an order of charges or orbitals that would open a gap can be missed."]}}